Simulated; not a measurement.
{"formula": "MgZrIn6", "space_group": "P4/mmm", "property": "optical response and colour of a metal", "method": {"name": "r²SCAN", "program": "dft", "known_error": "In our tests on 21 metals, its reflectance near 633 nm missed the measured one by 4 percentage points in the median, but by 19 to 28 in copper, TiN and AuAl₂, and in an earlier test by 38 in VN."}, "notes": ["The spectrum is that of independent particles, without local fields or spin–orbit coupling. The free electrons' damping isn't calculated, but taken as 0.1 eV. The transitions between bands are smeared by 0.1 eV, and their lifetimes, which would smooth peaks and dips, are left out.", "A reflectance is a flat surface's at normal incidence, and the colour is that of its mirror reflection in daylight. They and ε are means over polarisations. The film is free-standing and has that mean ε, and the sunlight is AM1.5G. The sphere is far smaller than the wavelength, and a value for a range is a mean over photon energy.", "The lowest plasmon is taken as the first energy at which ε₁ rises through zero with an ε₂ under 2, or under 5 if that zero is sharp. The strongest peak of energy loss can lie far higher. Over 8 eV ε₁ often grazes zero, so the plasmon can be many eV wide, and another zero could have counted. Its energy hasn't been tested against measurement."], "structure": {"cell": {"a": 6.469, "c": 4.395}, "sites": [["Mg", "1a", 0, 0, 0], ["Zr", "1c", 0.5, 0.5, 0], ["In", "2f", 0, 0.5, 0], ["In", "4k", 0.2486, 0.2486, 0.5]], "relaxed_in": "r²SCAN", "starting_structure": "a calculated one from the Alexandria database"}, "values": {"unscreened_plasma_energy_of_free_electrons_eV": 5.12, "least_unscreened_plasma_energy_over_polarisations_eV": 5.02, "polarisation_of_plasmon_and_onset": "none, as they are those of the mean ε", "lowest_plasmon_eV": 12.14, "interband_onset_eV": null, "reflectance_percent": {"450 nm": 69, "550 nm": 70, "633 nm": 72, "650 nm": 72}, "permittivity_at_633_nm": {"ε1": -18, "ε2": 29}, "interband_ε2": {"0.5 eV": 131, "0.75 eV": 102, "1 eV": 63, "1.25 eV": 54, "1.5 eV": 43, "2 eV": 28, "3 eV": 17, "5 eV": 3.7}, "plasmonic_quality_−ε1/ε2_at_633_nm": 0.61, "colour_CIELAB": {"L*": 87, "a*": 1, "b*": 1, "C*": 2}, "sunlight_absorbed_by_an_opaque_piece_percent": 26, "daylight_through_a_10_nm_film_percent": 15, "width_of_hyperbolic_range_eV": 0.0, "absorption_of_a_small_sphere_in_water_um2_per_um3": {"400 to 700 nm": 9.8, "700 to 1350 nm": 2.7}, "mean_interband_ε2_from_800_to_2500_nm": 76}, "ground_state": {"method": "r²SCAN", "program": "dft", "energy_above_hull_meV_per_atom": 59, "magnetic_order": "none"}, "notes_on_the_results": {"notes": ["The free electrons' plasma energy is 5.12 eV (5.0 across c and 5.3 along c). With the transitions between bands, the lowest plasmon lies at 12.14 eV, where the mean ε₁ rises through zero and ε₂, with the free electrons' part, is 0.19.", "The mean ε₂ of the transitions between bands is already over 1 at 0.3 eV, the lowest energy that is looked at, so no onset is given. A clear window, in which it stays under 1 just above the plasmon, is looked for only where the plasmon lies under 5 eV.", "At 633 nm, depending on the polarisation, it reflects 75% across c and 67% along c, a contrast of 8 points.", "The absorption of a small sphere of it in water has no strong, clear peak between 0.5 and 5 eV, but rises to 52 μm² per μm³ by 5 eV. The sphere's plasmon needs ε₁ near −3.5 and a small ε₂."]}, "run_times": {"this_property": ["r²SCAN single point with independent-particle optics (8 atoms, 320 k-points, 80-point k-mesh for the optics, 109 bands, k·p interpolation between the k-points): 54 s on 4 vCPUs (AMD EPYC)."]}}